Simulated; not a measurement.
{"formula": "ZrO2", "space_group": "P4_2/nmc", "property": "point defect", "of": {"defect": "Ca on Zr's site"}, "method": {"name": "r²SCAN supercell at one k-point, searched from several starting structures in PBEsol, corrected for its size, and set against HSE06's band edges, with the energies of the states that are stable or nearly so from a larger supercell of 144 atoms", "program": "VASP 6.6.1, with our DFT code for the band edges and the permittivity, and pydefect 0.10.1 for the correction", "known_error": "This sort of defect wasn't checked systematically, but donors' levels deeper than 0.1 eV were 0.4 eV from measured ones on average, and anion vacancies' 0.6 eV; formation energies were 0.5 eV off for Schottky and Frenkel pairs, nearly all in halides, and a like calculation of neutral oxygen vacancies was 0.8 eV off; those tests had no larger supercell."}, "notes": ["Charges from 0 to −2 were calculated, in a supercell of 60 atoms whose images lie 9.6 Å apart. There, at one mean-value k-point, away from Γ, VASP relaxed 13 defect structures with PBEsol, and then, with r²SCAN, the best at each charge that the defect held. A relaxation stops, often at its first step in the second functional, once it is predicted to gain under 4 meV more in the first or 8 meV in the second, and that gain is counted. One that runs out of steps may have up to 50 meV left. The size correction (after Kumagai and Oba) uses a static permittivity of 18 to 75 by axis.", "This Ca has no valence electron left to give once the defect's charge is −2, so at 0 the further holes are on the host's atoms. Only the nearest neighbours are listed, so longer bonds may be left out. HSE06 often makes so wide a gap too narrow, by a few tenths of an eV or, in the widest, by over 2 eV, so levels may lie further from one edge or both than is given, and one just inside the true gap may be missed. The edges' error also passes into the formation energies of charged states, and of those with a shallow or localised carrier.", "The remaining notes are on the crystal's structure and ground state.", "The gap in r²SCAN is typically 20 to 30% too narrow, by our tests."], "caution": "Some of these results are doubtful; see the notes after them.", "structure": {"origin_choice": 2, "cell": {"a": 3.601, "c": 5.228}, "sites": [["Zr", "2a", 0.75, 0.25, 0.75], ["O", "4d", 0.25, 0.25, 0.0532]], "relaxed_in": "r²SCAN", "starting_structure": "a calculated one from the Materials Project"}, "values": {"host_band_gap_eV": 5.71, "stable_charges": [0, -2], "further_charges_may_be_stable": true, "transition_levels": [{"charges": "0/-2", "above_valence_band_eV": 1.29, "below_conduction_band_eV": 4.42}], "formation_energy_with_fermi_level_at_valence_band_top_eV": {"0": 3.46, "-2": 6.04}, "formation_energy_with_fermi_level_in_mid_gap_eV": 0.33, "growth_for_these_energies": {"favours_the_defect": "most", "chemical_potentials_from_elements_at_0_K_eV": {"Ca": -5.97, "Zr": -8.95}, "in_equilibrium_with": ["O₂ gas at 1000 K and 1 bar", "solid Ca₂Zr₇O₁₆ (structure by analogy)"]}}, "ground_state": {"method": "r²SCAN", "program": "our DFT code", "energy_above_hull_meV_per_atom": 27, "magnetic_order": "none"}, "notes_on_the_results": {"notes": ["Aligned by the mean electrostatic potential, HSE06's valence-band top lies 0.73 eV below r²SCAN's, and its conduction-band bottom 0.39 eV above r²SCAN's, whose gap is 4.59 eV with the supercell's settings. Unless it is said below, a deep level stays put while those edges move, so its depth changes by that edge's shift.", "With r²SCAN, VASP also relaxed the states that are stable or nearly so in a larger supercell, of 144 atoms whose images lie 12.7 Å apart, and corrected them likewise. That changed their energies by −0.20 eV at 0, +0.04 eV at −1 with the hole trapped and +0.08 eV at −2. The results include those changes, while the structures, the relaxation that follows a capture and any other state's energy are the first cell's. Counting from the valence-band top, the first cell alone gave (0/−2) at 1.15 eV. A still larger cell might move (0/−2) by up to as much again, either way.", "The level (0/−2) takes more than one electron at once (negative U), and there the charge −1 lies 0.32 eV higher with its hole self-trapped (and its self-interaction taken out).", "At a charge of −2, it has 8 O at 2.26 to 2.47 Å, where Zr had 8 O at 2.07 to 2.40 Å. At a charge of 0, it has 7 O at 2.15 to 2.42 Å, where Zr had 8 O at 2.07 to 2.40 Å (of which 1 O is now 2.72 Å away), and lies 0.3 Å off the site, and one O atom has moved 1.2 Å off its site, and two O have formed a bond of 1.48 Å.", "The following capture's numbers are only for information, and aren't settled, since one of its two states is never stable. At a charge of −1 the defect can capture an electron from the conduction-band bottom, which frees 4.73 eV. The atoms then move, by 3.1 amu^½ Å in mass-weighted distance, and give 1.51 eV to phonons, so the emission peaks at 3.22 eV. Of that relaxation, 0.41 eV is the correction for the cell's size, mostly for the ions' polarisation beyond it. The motion and its forces are only those within the cell. By the forces that set off that motion, the phonons' mean energy is 55 meV, and so the Huang–Rhys factor is 27. That makes the band 0.68 eV wide at half its height in the cold, and 0.77 eV at 300 K. The two states' parabolas cross 1.7 eV up, which is the classical barrier to capture without light. Any error in HSE06's gap passes into these energies. This capture is at the level (−1/−2), 0.97 eV above the valence-band top and 4.73 eV below the conduction-band bottom. That isn't among the levels above, since the state at a charge of −1 misses being stable by 0.32 eV where it comes nearest. In that state the hole traps itself. It is shared by two O, which close from 2.60 to 2.23 Å and hold 46% and 34% of its orbital.", "No run was made at a positive charge, since the search stops where PBEsol shows no level of the defect's own for more holes, so such a state isn't ruled out.", "With the Fermi level at the valence-band top, the formation energy is 5.07 eV at a charge of −1. By these runs that charge is never stable.", "O₂ is taken as no richer than at 1000 K and 1 bar, and all else is at 0 K. With the Fermi level less than 2.69 eV below the conduction-band bottom its energy is below zero, so it would form until it had pushed the Fermi level back.", "The functionals r²SCAN, HSE06 and DD-RSH-CAM agree that this defect can turn negative (an acceptor level), and that it is stable at a charge of 0 and −2. A level counts here however deep it is, and needn't dope the crystal. Further charges may be stable in each. The one level that can be compared is (0/−2): r²SCAN, HSE06 and DD-RSH-CAM put it 23%, 24% and 31% of the way up their gaps, and differ by 8% of the gap. These results aren't independent: each hybrid starts from r²SCAN's structures and spins and tries no other charge, and r²SCAN takes HSE06's band edges.", "Across a series of dopants on Zr's site in this crystal, r²SCAN, HSE06 and DD-RSH-CAM mostly agree on the trend of the levels that all three give as values. Among 11 dopants, 37 pairs of those levels have the same charges and lie at least 5% of the gap apart in some functional, and all three put 35 of these pairs in the same order. That leaves out any level that one of them doesn't settle, on which they may agree less. On whether a dopant can turn positive, negative, both or neither anywhere in the gap, they agree for 9 of the 9 whose stable charges all three give.", "The remaining notes are on the crystal's structure and ground state.", "The crystal lies 27 meV per atom above another structure of this formula, a measured one (COD 2300296) in space group P2_1/c."]}, "run_times": {"this_property": ["Our DFT code, r²SCAN single point (6 atoms, 150 k-points): 6 s on 4 vCPUs (Intel Xeon).", "Our DFT code, HSE06 single point with band energies (6 atoms, 72 k-points, bands at 4 k-points): 11 s on 16 vCPUs (AMD EPYC).", "Our DFT code, r²SCAN single point with band energies (6 atoms, 256 k-points, bands at 4 k-points): 9 s on 4 vCPUs (Intel Xeon).", "Our DFT code, r²SCAN DFPT Γ-point phonons, permittivity and Born charges with their ground state (6 atoms, 150 k-points, further k-points of its own for the field's response): 19 s on 4 vCPUs (AMD EPYC).", "pydefect, finite-size charge corrections, 18 runs: 1 to 4 s each on 4 vCPUs (AMD EPYC), summing to 39 s.", "Its runs, timed or not, include those on the perfect crystal, and any on an element, but not those behind its hull of competing phases."]}}